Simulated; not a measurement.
{"material": "amorphous SiO₂/largely crystalline HfO₂ with an oxide layer of 50% Ba and 50% La, at 3.6×10¹⁴ cations/cm²", "family": "thinner and thicker dipole layers between amorphous silica and largely crystalline hafnia", "design": {"dopant": "La", "codopant": "Ba", "share": 50, "cations": 4}, "added_cations_1e14_per_cm2": {"Ba": 1.81, "La": 1.81}, "method": "Learned potentials made this structure. NEP89 quenched the two films, and PET-MAD relaxed them, and then, with every mass set to 25 u, melted the middle of the stack at 5000 K, held it at 3200 K for 4.5 ps, cooled it to 1400 K in 9 ps and then to 100 K, and relaxed it. r²SCAN at 500 eV (PAW, Γ point, dipole correction) then relaxed it for up to 12 steps, towards 0.12 eV/Å. Atoms tagged 0 stayed where the potentials put them, and those tagged 2 moved as one body. The undoped stacks' and crystalline oxides' values were calculated beforehand in the DFT code, with the same PAW files. A threshold shift is the vacuum step of a blank, which is the same stack with a layer of HfO₂, less this stack's. The blank's layer has as many cations as this one. What HSE06 adds to the blank is taken from a blank with eight. No cell was tested for whether bonds still join the silica to the hafnia.", "check_against_measurements": "At this dose the method failed its check. With La, Al and Y, mean shifts from the blank were 0.165 V off, where predicting no shift gives 0.166, though the three came out in the measured order. From the stack with no layer, which wasn't the check's zero, they were 0.05 V off. The measured values were interpolated or scaled from other doses, and the other elements and quantities are unchecked at this one. No measured shift was compared for Ba. Measured with La alone, in other stacks: −55 mV for each 10¹⁴/cm² (Suarez-Segovia et al., IEEE Electron Device Letters), and −0.35 V from a cap of unknown dose (Sato et al., VLSI Symposium 2008).", "limits": "There is no silicon channel, gate metal or fixed charge, and the layer was put at the interface by hand. The potentials have no explicit long-range electrostatics. PET-MAD's energies favour large dipoles more than r²SCAN's do, so it probably exaggerates differences between layers. The slab's free faces can set its gap. The melt's height is fixed by an assumed volume for each oxide, which the added thickness mostly repeats.", "note": "This is one small glass. Its step scatters from glass to glass by 0.6 to 1.2 V, depending on the layer, so only the mean of many is a prediction. A state's shares are as the DFT code divides it among the atoms, and another division would give other shares.", "zero_of_the_shifts": "The blank only adds HfO₂ to HfO₂, which should shift nothing, yet its vacuum step lies 0.21 ± 0.05 V from that of the stack with no layer, for an unknown cause. So the zero of these shifts is unsure by about that much, and those from the blank were mostly more negative than the measured ones.", "threshold_shift_of_all_cells_V": {"mean": -0.642, "standard_error": 0.069, "cells": 128, "mean_from_the_stack_with_no_layer": -0.429}, "r2SCAN": {"vacuum_step_hafnia_less_silica_eV": -0.361, "slab_gap_eV": 4.017, "highest_filled_state_shares": {"O": 0.95, "Si": 0.0, "Hf": 0.05, "Ba": 0.0, "La": 0.0}, "lowest_empty_state_shares": {"O": 0.52, "Si": 0.04, "Hf": 0.22, "Ba": 0.05, "La": 0.18}, "threshold_shift_V": 0.036, "largest_force_left_eV_per_angstrom": 0.065, "dopants": {"Ba": {"effective_coordination_number": 5.33, "oxygen_bond_angstrom": 2.611, "share_of_its_oxygens_on_Si": 0.08, "share_of_its_oxygens_on_Hf": 0.92}, "La": {"effective_coordination_number": 4.66, "oxygen_bond_angstrom": 2.362, "share_of_its_oxygens_on_Si": 0.67, "share_of_its_oxygens_on_Hf": 0.5}}, "Si_O_Si_bridges": 45, "oxygens_on_one_Si": 7, "O_O_bonds": 0}, "structure_from_the_learned_potentials": {"cell_angstrom": [10.5, 10.5, 29.0], "elements": "O Si O O O O Si O O O Si O O O Si O O Si O Si O Si O O O Si O Si Si O Si Si O O O O Si O O O O O Si O O O O O Si Si Si Si O O O O O O O O Si O O Si Si Si O O Si O Si O Hf O O O Hf Hf Hf O O O Hf Hf O O O Hf Hf O O Hf O O O O Hf O O Hf Hf Hf O O O O O O Hf O Hf O O O O O Hf O Hf Hf O Hf O Hf O O O O O O Hf O Hf O O O O O Hf Hf O O O O O O O Ba O Ba La La O", "tags": "101011110110010110111010100010111101110000100001001010100100000101101100222222211122122112121111122112221122211121212121212121212211221212111211111111111", "positions_angstrom": [[6.454, 2.167, 16.268], [9.276, 6.598, 9.21], [1.994, 0.027, 11.271], [2.996, 5.014, 5.493], [8.292, 1.849, 11.565], [0.295, 8.343, 11.536], [0.031, 4.92, 12.953], [10.272, 0.144, 12.635], [1.563, 6.036, 7.224], [8.597, 6.37, 10.702], [1.106, 1.024, 12.302], [9.256, 2.443, 7.778], [2.486, 1.594, 9.217], [5.838, 1.687, 13.19], [8.118, 1.306, 7.666], [8.925, 10.112, 10.48], [4.326, 2.03, 15.077], [5.619, 5.34, 8.764], [4.29, 1.263, 11.08], [3.139, 0.546, 10.229], [7.125, 3.959, 12.265], [3.418, 9.474, 7.747], [7.78, 2.411, 14.313], [8.483, 7.932, 8.692], [4.328, 10.04, 13.069], [4.455, 5.193, 6.196], [5.246, 6.572, 5.834], [1.819, 4.564, 6.56], [5.238, 0.559, 12.209], [4.248, 5.209, 7.854], [5.946, 2.411, 14.677], [1.252, 3.701, 10.57], [9.465, 6.139, 13.188], [0.556, 4.917, 11.407], [0.328, 7.123, 9.156], [3.22, 6.649, 11.049], [9.614, 9.373, 11.772], [2.854, 4.039, 10.647], [0.644, 3.569, 9.065], [4.739, 2.2, 7.91], [10.146, 8.079, 6.782], [4.772, 8.794, 7.171], [8.32, 6.843, 12.256], [6.522, 4.073, 8.245], [7.016, 1.912, 6.632], [3.622, 9.763, 9.35], [6.17, 6.789, 8.292], [6.467, 10.484, 11.313], [5.922, 2.996, 7.154], [5.887, 7.631, 6.918], [7.722, 0.699, 10.566], [8.675, 8.676, 7.266], [1.993, 1.268, 13.605], [8.685, 10.321, 7.315], [0.922, 2.343, 11.397], [0.257, 4.085, 6.457], [2.465, 3.141, 7.082], [8.412, 8.461, 12.458], [2.119, 8.528, 7.6], [7.323, 1.287, 9.081], [10.026, 3.853, 7.911], [3.101, 0.407, 7.014], [5.366, 3.873, 5.894], [6.097, 4.912, 13.049], [0.922, 7.451, 7.663], [8.226, 2.886, 12.779], [6.84, 6.363, 12.88], [9.201, 5.213, 8.311], [3.871, 5.221, 11.11], [5.285, 5.175, 10.305], [3.167, 1.871, 7.762], [7.318, 8.254, 6.428], [9.694, 2.435, 21.977], [8.339, 9.439, 23.438], [3.088, 5.934, 23.448], [8.338, 5.934, 23.439], [9.707, 5.934, 21.971], [7.037, 4.182, 23.077], [9.706, 9.436, 21.969], [1.572, 5.577, 19.156], [1.98, 0.576, 16.369], [9.522, 9.682, 19.871], [1.792, 7.684, 23.078], [7.044, 7.685, 23.069], [7.03, 10.266, 18.418], [8.28, 0.699, 21.488], [5.889, 2.437, 23.506], [8.562, 2.543, 16.316], [5.315, 9.385, 17.999], [3.03, 4.177, 21.497], [9.5, 5.716, 19.81], [1.784, 0.687, 23.085], [10.396, 2.89, 15.749], [1.406, 7.61, 17.397], [4.038, 5.849, 19.76], [2.323, 8.797, 14.544], [3.255, 0.211, 14.844], [0.636, 2.435, 23.507], [5.559, 4.182, 21.693], [8.518, 0.782, 19.376], [2.795, 4.028, 19.204], [4.454, 5.935, 21.975], [0.311, 4.182, 21.694], [5.899, 5.94, 23.497], [2.016, 3.703, 17.13], [9.505, 2.524, 19.884], [3.043, 7.687, 21.493], [5.558, 0.689, 21.693], [4.442, 2.436, 21.984], [1.75, 2.122, 19.089], [0.938, 1.938, 17.201], [4.504, 9.607, 19.867], [5.9, 9.433, 23.499], [8.583, 4.175, 17.348], [5.569, 7.686, 21.681], [1.815, 9.407, 19.42], [7.037, 0.688, 23.076], [3.85, 7.783, 18.159], [4.454, 9.436, 21.977], [5.153, 6.06, 18.065], [3.08, 2.438, 23.466], [2.304, 7.453, 19.399], [8.281, 4.176, 21.489], [5.4, 2.348, 18.133], [0.647, 5.938, 23.502], [9.462, 1.206, 17.51], [3.088, 9.438, 23.449], [4.472, 4.086, 17.745], [0.31, 0.689, 21.694], [3.029, 0.698, 21.498], [2.958, 7.905, 16.228], [4.273, 0.742, 17.906], [1.786, 4.182, 23.084], [8.331, 2.437, 23.457], [9.652, 3.555, 13.09], [0.321, 7.686, 21.684], [1.234, 5.082, 14.02], [8.294, 7.687, 21.484], [2.939, 0.479, 19.491], [8.286, 4.216, 19.423], [7.099, 2.43, 19.045], [0.646, 9.432, 23.5], [6.268, 7.657, 17.519], [5.83, 4.114, 14.501], [4.496, 4.95, 12.638], [4.344, 9.42, 16.121], [4.237, 2.475, 19.848], [8.462, 7.744, 18.82], [3.834, 6.145, 16.047], [0.194, 5.484, 16.751], [3.184, 4.16, 15.06], [2.365, 8.269, 12.24], [6.726, 5.42, 19.031]]}, "structure_after_r2SCAN": {"cell_angstrom": [10.5, 10.5, 29.0], "elements": "O Si O O O O Si O O O Si O O O Si O O Si O Si O Si O O O Si O Si Si O Si Si O O O O Si O O O O O Si O O O O O Si Si Si Si O O O O O O O O Si O O Si Si Si O O Si O Si O Hf O O O Hf Hf Hf O O O Hf Hf O O O Hf Hf O O Hf O O O O Hf O O Hf Hf Hf O O O O O O Hf O Hf O O O O O Hf O Hf Hf O Hf O Hf O O O O O O Hf O Hf O O O O O Hf Hf O O O O O O O Ba O Ba La La O", "tags": "101011110110010110111010100010111101110000100001001010100100000101101100222222211122122112121111122112221122211121212121212121212211221212111211111111111", "positions_angstrom": [[6.515, 2.051, 16.148], [9.276, 6.598, 9.21], [1.976, 0.04, 11.25], [2.996, 5.014, 5.493], [8.31, 1.853, 11.483], [0.301, 8.347, 11.519], [0.027, 4.943, 12.91], [10.259, 0.15, 12.622], [1.563, 6.036, 7.224], [8.579, 6.377, 10.69], [1.097, 1.027, 12.294], [9.256, 2.443, 7.778], [2.486, 1.594, 9.217], [5.841, 1.647, 13.126], [8.118, 1.306, 7.666], [8.936, 10.091, 10.456], [4.351, 1.98, 15.009], [5.619, 5.34, 8.764], [4.298, 1.262, 11.045], [3.133, 0.546, 10.225], [7.088, 3.954, 12.173], [3.418, 9.474, 7.747], [7.792, 2.381, 14.174], [8.483, 7.932, 8.692], [4.321, 9.994, 12.985], [4.455, 5.193, 6.196], [5.246, 6.572, 5.834], [1.819, 4.564, 6.56], [5.238, 0.524, 12.156], [4.248, 5.209, 7.854], [5.965, 2.371, 14.603], [1.256, 3.7, 10.566], [9.462, 6.155, 13.161], [0.566, 4.941, 11.366], [0.328, 7.123, 9.156], [3.213, 6.616, 10.978], [9.622, 9.369, 11.762], [2.863, 4.001, 10.628], [0.644, 3.569, 9.065], [4.739, 2.2, 7.91], [10.146, 8.079, 6.782], [4.772, 8.794, 7.171], [8.305, 6.85, 12.246], [6.522, 4.073, 8.245], [7.016, 1.912, 6.632], [3.622, 9.763, 9.35], [6.17, 6.789, 8.292], [6.472, 10.446, 11.27], [5.922, 2.996, 7.154], [5.887, 7.631, 6.918], [7.73, 0.67, 10.544], [8.675, 8.676, 7.266], [2.0, 1.271, 13.584], [8.685, 10.321, 7.315], [0.91, 2.352, 11.396], [0.257, 4.085, 6.457], [2.465, 3.141, 7.082], [8.414, 8.467, 12.454], [2.119, 8.528, 7.6], [7.323, 1.287, 9.081], [10.026, 3.853, 7.911], [3.101, 0.407, 7.014], [5.366, 3.873, 5.894], [6.087, 4.894, 13.016], [0.922, 7.451, 7.663], [8.219, 2.909, 12.672], [6.835, 6.348, 12.874], [9.201, 5.213, 8.311], [3.867, 5.195, 11.09], [5.288, 5.159, 10.297], [3.167, 1.871, 7.762], [7.318, 8.254, 6.428], [9.73, 2.346, 21.792], [8.375, 9.35, 23.253], [3.124, 5.846, 23.262], [8.374, 5.846, 23.254], [9.742, 5.845, 21.785], [7.073, 4.094, 22.892], [9.742, 9.348, 21.784], [1.608, 5.539, 19.069], [2.033, 0.552, 16.351], [9.544, 9.582, 19.694], [1.828, 7.596, 22.892], [7.079, 7.597, 22.884], [7.085, 10.133, 18.229], [8.316, 0.61, 21.302], [5.925, 2.348, 23.32], [8.642, 2.393, 16.11], [5.355, 9.296, 17.816], [3.066, 4.089, 21.311], [9.498, 5.608, 19.584], [1.82, 0.598, 22.9], [10.482, 2.773, 15.608], [1.424, 7.534, 17.255], [4.096, 5.769, 19.567], [2.301, 8.804, 14.446], [3.265, 0.174, 14.804], [0.672, 2.346, 23.322], [5.595, 4.094, 21.508], [8.531, 0.674, 19.204], [2.814, 3.972, 19.068], [4.49, 5.847, 21.79], [0.346, 4.094, 21.509], [5.934, 5.852, 23.312], [1.95, 3.666, 17.078], [9.558, 2.424, 19.666], [3.078, 7.599, 21.308], [5.594, 0.6, 21.508], [4.478, 2.348, 21.799], [1.795, 2.05, 19.002], [0.915, 1.861, 17.168], [4.538, 9.495, 19.682], [5.935, 9.345, 23.314], [8.599, 3.981, 17.183], [5.605, 7.598, 21.496], [1.855, 9.351, 19.248], [7.073, 0.599, 22.891], [3.878, 7.7, 17.964], [4.489, 9.348, 21.792], [5.161, 5.96, 17.839], [3.116, 2.349, 23.28], [2.36, 7.404, 19.252], [8.317, 4.088, 21.303], [5.443, 2.301, 17.995], [0.683, 5.85, 23.316], [9.479, 1.057, 17.33], [3.124, 9.35, 23.264], [4.452, 3.995, 17.507], [0.346, 0.601, 21.509], [3.065, 0.61, 21.313], [2.959, 7.826, 16.085], [4.362, 0.677, 17.748], [1.821, 4.094, 22.898], [8.366, 2.348, 23.271], [9.628, 3.592, 13.003], [0.357, 7.597, 21.499], [1.22, 5.068, 13.98], [8.33, 7.599, 21.298], [2.994, 0.404, 19.308], [8.29, 4.092, 19.251], [7.083, 2.299, 19.012], [0.682, 9.344, 23.315], [6.283, 7.554, 17.323], [5.856, 4.074, 14.453], [4.484, 4.932, 12.614], [4.367, 9.346, 15.961], [4.268, 2.423, 19.672], [8.448, 7.662, 18.656], [3.839, 6.084, 15.832], [0.138, 5.435, 16.719], [3.13, 4.042, 15.027], [2.408, 8.27, 12.178], [6.72, 5.246, 18.761]]}, "run_times": ["melt and quench of 2 cells with the learned potential PET-MAD, 64 runs (153 atoms): 1,863 to 4,908 s each on 4 vCPUs (AMD EPYC, Intel Xeon).", "r²SCAN relaxation, 128 runs (153 atoms): 119 to 816 s each on 16 vCPUs (AMD EPYC, Intel Xeon).", "HSE06 single point, 4 runs (153 atoms): 329 to 444 s each on 16 vCPUs (AMD EPYC)."]}